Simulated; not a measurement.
{"formula": "YCu4Al8", "space_group": "I4/mmm", "property": "pair of antisites", "of": {"defect": "Al and Cu on each other's sites", "charge": 0}, "method": {"name": "r²SCAN supercell, relaxed in a fixed cell", "program": "dft", "known_error": "It wasn't checked against measurement; in our tests larger cells changed it by up to 0.52 eV, and may change it by more where the two atoms aren't neighbours or leave their sites."}, "notes": ["Two nearby atoms of unlike elements, from among Al, Cu and Y, were exchanged in a supercell of 52 atoms that repeats every 10.1 Å, and all atoms were relaxed in the fixed cell.", "An element's sites are numbered in the order in which the structure lists them."], "values": {"energy_to_exchange_two_nearby_atoms_eV": 0.49}, "structure": {"cell": {"a": 8.743, "c": 5.094}, "sites": [["Y", "2a", 0, 0, 0], ["Cu", "8f", 0.25, 0.25, 0.25], ["Al", "8i", 0.3484, 0, 0], ["Al", "8j", 0.2806, 0.5, 0]], "relaxed_in": "r²SCAN", "starting_structure": "a calculated one from the Materials Project"}, "ground_state": {"method": "r²SCAN", "program": "dft", "energy_above_hull_meV_per_atom": 0, "magnetic_order": "none"}, "notes_on_the_results": {"notes": ["The cheapest pair is Al2–Cu (2.54 Å), whose exchange takes 0.49 eV.", "The mean distance to the atoms that were nearest to each site goes from 2.67 to 2.63 Å with Cu on Al2's site (7 Al and 3 Cu, which end at 2.48 to 2.73 Å) and from 2.60 to 2.63 Å with Al on Cu's site (3 Cu and 7 Al, which end at 2.48 to 2.75 Å).", "A learned potential (PET-OMat) gave DFT its first guesses, and found no other low minimum by pushing the atoms around this pair, leaving aside any in which it goes back. Also relaxed: Al1–Cu (2.67 Å), 0.29 eV higher. That comparison is only on the relaxation's coarser k-points. Further pairs were relaxed only with that potential, which puts Al1–Y (3.05 Å), Al2–Y (3.19 Å) and Cu–Y (3.34 Å) higher, though it can misrank them."]}, "run_times": {"this_property": ["The learned potential PET-OMat, relaxations of a supercell with an antisite pair (52 atoms, 5 defect positions): 38 s on 16 vCPUs (AMD EPYC).", "r²SCAN relaxation in a fixed cell, 3 runs (52 atoms, 3×3×3 k-mesh, 4 steps): 38 to 52 s each on 16 vCPUs (AMD EPYC), summing to 2.1 min.", "r²SCAN single point, 6 runs: from 8 s (13 atoms, 768 k-points) to 2.3 min (52 atoms, 192 k-points) on 16 vCPUs (AMD EPYC), summing to 7.7 min.", "r²SCAN single point (13 atoms, 108 k-points): 8 s on 4 vCPUs (AMD EPYC).", "Together these used 2.8 vCPU-hours.", "Its runs, timed or not, include those on the perfect crystal."]}}